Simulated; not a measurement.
{"formula": "ZnVO3", "space_group": "P-1", "property": "dielectric response", "method": {"name": "r²SCAN+U (U = 1 eV on V) finite displacements for the vibrations and the Born charges, by forces and Berry phases, and HSE06 perturbation theory for the electronic permittivity, at 0 K, in its magnetic order", "program": "dft", "known_error": "In our tests of this method on magnetic insulators in which HSE06 gave a value, most of them with a U, the electronic permittivity was typically 5% from the measured one (12 crystals, whose mean errors reached 10%), and the static one typically 7% (15, many measured at room temperature, whose mean errors reached 21%)."}, "notes": ["Perturbation theory here doesn't take r²SCAN with spin, so the electronic permittivity is HSE06's, on the same structure.", "The indices and the reflectance, at normal incidence, hold well below the gap and above the vibrations, and the polarisability is by Clausius and Mossotti's relation. A single permittivity is a mean over directions, and the single index and the reflectance follow from the mean electronic permittivity. The principal indices are listed lowest first, and the birefringence is their spread.", "Tensors have x along a and y in the plane of a and b, and a Born tensor is that of the atom at its site's listed position, with a row for each direction of the field. An element's sites are numbered in the structure's order.", "The listed frequencies are harmonic, at Γ and transverse, with each degenerate set given once. Stability away from Γ wasn't calculated.", "The remaining notes are on the crystal's structure and ground state.", "r²SCAN+U can choose the wrong magnetic order, or give one to a crystal that really has none.", "A U can give moments to a compound with one d electron that really has none, as it does the metal SrVO₃, and VO₂, whose ions really pair.", "With a U, an order of the d orbitals can distort a crystal far more than it really does."], "caution": "Some of these results are doubtful; see the notes after them.", "values": {"static_permittivity": 20.7, "electronic_permittivity": 4.97, "ionic_permittivity": 15.7, "refractive_index": 2.23, "principal_refractive_indices": [2.068, 2.229, 2.383], "birefringence": 0.315, "reflectance_below_the_gap": 0.145, "electronic_polarisability_Å3_per_formula_unit": 7.05, "static_permittivity_tensor": [[25.4, 1.3, 10.3], [1.3, 17.5, 2.2], [10.3, 2.2, 19.1]], "electronic_permittivity_tensor": [[5.53, 0.24, 0.23], [0.24, 5.07, 0.11], [0.23, 0.11, 4.32]], "born_charges_e": [{"site": "Zn", "mean": 2.49, "tensor": [[2.54, 0.02, 0.15], [0.13, 2.2, 0.05], [-0.08, -0.04, 2.74]]}, {"site": "V", "mean": 4.61, "tensor": [[5.76, 0.3, 0.51], [0.14, 5.0, 0.23], [0.71, 0.35, 3.07]]}, {"site": "O1", "mean": -2.32, "tensor": [[-3.44, -0.4, -0.9], [-0.68, -1.85, 0.14], [-0.78, 0.25, -1.67]]}, {"site": "O2", "mean": -2.48, "tensor": [[-2.79, 0.54, -0.42], [0.61, -2.27, -0.57], [-0.33, -0.55, -2.37]]}, {"site": "O3", "mean": -2.31, "tensor": [[-2.08, -0.46, 0.66], [-0.2, -3.08, 0.15], [0.49, -0.01, -1.78]]}], "infrared_active_frequencies_cm-1": [140, 177, 259, 287, 364, 371, 424, 456, 472, 555, 604, 715], "permittivity_that_each_adds": [6.44, 0.69, 0.2, 2.06, 1.32, 1.63, 0.66, 0.34, 0.82, 0.77, 0.51, 0.28], "other_optical_frequencies_cm-1": [106, 140, 209, 232, 248, 306, 326, 381, 418, 459, 467, 490, 617, 655, 736], "highest_polar_longitudinal_frequency_cm-1": 856}, "structure": {"cell": {"a": 4.925, "b": 5.081, "c": 5.422, "alpha": 96.04, "beta": 113.23, "gamma": 117.38}, "sites": [["Zn", "2i", 0.2326, 0.1368, 0.3906], ["V", "2i", 0.3058, 0.6642, 0.9563], ["O", "2i", 0.1335, 0.4384, 0.2168], ["O", "2i", 0.242, 0.2747, 0.754], ["O", "2i", 0.4864, 0.0783, 0.2212]], "relaxed_in": "r²SCAN+U (U = 1 eV on V)", "starting_structure": "a calculated one from the Open Quantum Materials Database"}, "ground_state": {"method": "r²SCAN+U", "program": "dft", "energy_above_hull_meV_per_atom": 16, "magnetic_order": "ferromagnetic", "kind_of_order_is_decided_in_this_method": false}, "notes_on_the_results": {"notes": ["Of the 15.7 that the ions add to the mean permittivity, 6.44 comes from the vibration at 140 cm⁻¹ (kinetic energy 52% Zn and 40% O), 2.06 from that at 287 cm⁻¹ (82% O and 13% V) and 1.63 from that at 371 cm⁻¹ (71% O and 25% V). The polar vibrations' mean frequency, weighted by what each adds and taken over inverse squares, is 195 cm⁻¹.", "The lowest optical vibration's kinetic energy is 85% Zn and 12% O, and the highest one's 94% O.", "Where the gap without exact exchange is narrow or closed, as it is here, HSE06's electronic permittivity can be far off.", "The structure's symmetry forbids piezoelectricity.", "For comparison, the crystal was relaxed again and calculated wholly in PBEsol, with a U of 2.4 eV on V. Its volume there is 1.4% larger. Its gap on the k-mesh is then 1.10 eV. That gives a mean electronic permittivity of 6.22 and a static one of 19.9, with the lowest vibration at 104 cm⁻¹. That relaxation, and any run in PBEsol with phonons or Berry phases, count in this record's times, but not in its values.", "The remaining notes are on the crystal's structure and ground state.", "The crystal's relaxation began in space group R-3 with 10 atoms in the primitive cell, and didn't keep that symmetry.", "Another structure of this formula, one built by analogy with a form of MgVO₃, in space group Cmcm, lies 11 meV per atom below the crystal.", "The magnetic order is undecided, since the lowest states are too close to rank with confidence."]}, "run_times": {"this_property": ["r²SCAN+U finite-difference Γ-point phonons with their ground state (10 atoms, 252 k-points, spin-polarised): 4.9 min on 16 vCPUs (AMD EPYC).", "r²SCAN+U single point with Berry-phase polarisation, 31 runs (10 atoms, 448 k-points, spin-polarised): 20 to 45 s each on 16 vCPUs (AMD EPYC), summing to 15 min.", "HSE06 single point (10 atoms, 80 k-points, spin-polarised): 2.0 min on 16 vCPUs (AMD EPYC).", "HSE06 DFPT permittivity and Born charges with their ground state (10 atoms, 80 k-points, further k-points of its own for the field's response, spin-polarised): 5.2 min on 16 vCPUs (AMD EPYC).", "PBEsol+U single point, 4 runs (10 atoms, spin-polarised): from 8 s (48 k-points, light settings) to 14 s (100 k-points) on 4 vCPUs (AMD EPYC), summing to 43 s.", "PBEsol+U single point (10 atoms, 392 k-points, spin-polarised): 16 s on 16 vCPUs (AMD EPYC).", "PBEsol+U search for the lowest filling of the orbitals, 2 runs (10 atoms, 3×3×3 k-mesh, spin-polarised, light settings): 6 to 20 s each on 4 vCPUs (AMD EPYC).", "PBEsol+U relaxation (10 atoms, 100 k-points, spin-polarised, 11 steps): 16 s on 16 vCPUs (AMD EPYC).", "PBEsol+U single point with band energies, 3 runs (10 atoms, 392 k-points, spin-polarised): from 13 s (bands at 53 k-points) to 17 s (bands at 303 k-points) on 16 vCPUs (AMD EPYC), summing to 44 s.", "PBEsol+U DFPT Γ-point phonons, permittivity and Born charges with their ground state (10 atoms, 252 k-points, further k-points of its own for the field's response, spin-polarised): 81 s on 16 vCPUs (AMD EPYC).", "Together these used 7.9 vCPU-hours."]}}